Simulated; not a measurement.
{"formula": "Zr4CoRu3", "space_group": "P4/mmm", "property": "plasma frequency and Fermi velocity", "method": {"name": "r²SCAN", "program": "The DFT code and BoltzTraP2 26.3.1", "known_error": "In our tests on 28 metals, its plasma frequencies missed the measured ones by 13% in the median and were mostly too high, most of all in the magnets Fe and FeSn, at 1.7 and 2.6 times the measured."}, "notes": ["BoltzTraP2 interpolated the bands from 900 irreducible k-points. The sums over the Fermi surface are at 300 K, without spin–orbit coupling. The plasma frequency is Drude's, unscreened. All electrons are taken to have one mean free path λ, which isn't calculated. Correlations that make electrons heavier are left out.", "These are the figures of the magnetic order that is given, and can change much with that order.", "The remaining notes are on the crystal's structure and ground state.", "r²SCAN puts the magnetic metals Cr, Fe and Co too low in energy beside many of their compounds, so one that has been made can seem unstable, most of all where that element is among its competing phases.", "r²SCAN can give a metal moments that are too large, or that the real one lacks, and can choose the wrong order."], "values": {"plasma_frequency_eV": 3.97, "rms_fermi_velocity_1e5_m_per_s": 5.09, "resistivity_times_mean_free_path_1e-16_ohm_m2": 17.9, "lowest_plasma_frequency_eV": 3.16, "highest_plasma_frequency_eV": 4.32, "resistivity_times_mean_free_path_along_best_axis_1e-16_ohm_m2": 15.7, "resistivity_times_mean_free_path_along_worst_axis_1e-16_ohm_m2": 24.8, "spin_polarisation_of_current_percent": 12}, "structure": {"cell": {"a": 3.242, "c": 13.048}, "sites": [["Zr", "2g", 0, 0, 0.1227], ["Zr", "2g", 0, 0, 0.3742], ["Co", "1c", 0.5, 0.5, 0], ["Ru", "1d", 0.5, 0.5, 0.5], ["Ru", "2h", 0.5, 0.5, 0.2493]], "relaxed_in": "r²SCAN", "starting_structure": "a calculated one from the Alexandria database"}, "ground_state": {"method": "r²SCAN", "program": "dft", "energy_above_hull_meV_per_atom": 7, "magnetic_order": "ferromagnetic"}, "notes_on_the_results": {"notes": ["The plasma frequency is 4.32 eV in the ab plane and 3.16 along c, with a root mean square of 3.97.", "The resistivity times λ is 15.7 × 10⁻¹⁶ Ω m² in the ab plane and 24.8 along c, with a harmonic mean of 17.9.", "The mean plasma frequency is 2.97 eV for the majority spin and 2.63 eV for the minority spin, which add in squares. In these sums the two spins have 0.28 and 0.12 states per eV and atom, with root-mean-square velocities of 4.53 and 6.25 × 10⁵ m/s. With one relaxation time, the current's spin polarisation is 12%, in favour of the majority spin."]}, "run_times": {"this_property": ["r²SCAN single point with band energies, 8 runs (8 atoms, 1,024 k-points, spin-polarised): from 11 s (bands at 70 k-points) to 35 s (bands at 320 k-points) on 16 vCPUs (AMD EPYC), summing to 3.5 min.", "BoltzTraP2, band interpolation and Boltzmann transport, 4 runs (8 atoms, 12 bands): from 7 s (70 irreducible k-points) to 16 s (900 irreducible k-points) on 4 vCPUs (AMD EPYC), summing to 38 s.", "Together these used 59 vCPU-minutes."]}}